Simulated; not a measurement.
{"step": "Ru(Cp)* + H* → Ru* + CpH*", "abbreviations": {"CpH": "cyclopentadiene, C5H6", "Cp": "cyclopentadienyl, C5H5"}, "face": "Ru(10-15)", "about": "Part of a network of reactions for the thermal atomic layer deposition of Ru on itself. The slab was cut from the crystal at rev-vdW-DF2's lattice (a = 2.711, c = 4.276 Å), and is 7.2 Å thick, with its lowest 50% of atoms held. It has narrow (0001) terraces, between steps of both close-packed sorts. In rev-vdW-DF2's tests of this slab with Cl, CO and an adatom, a finer k-mesh than the energies' moved an energy of adsorption by up to 0.01 eV (0.6%), a wider cell (where the site was the same) by 0.01 eV (0.6%), and more held layers by 0.13 eV (7.0%), where the percentages are of those energies' mean size.", "method": "Plane-wave PAW DFT in our DFT code. rev-vdW-DF2 made the structures and vibrations, from starts that learned potentials proposed, and r²SCAN+rVV10, optB88-vdW and RPBE are single points on those structures. optB88-vdW is close kin to rev-vdW-DF2, so their agreement shows little, and RPBE has no dispersion, so it binds large fragments too weakly. A star marks what is adsorbed. Each fragment is alone in its cell on a clean face, where a film that grows is crowded and rough. Energies are electronic, with no zero-point energy unless they say so. The slab is Ru80, with its lowest 40 atoms held, in a cell of 1.35 nm² by 25 Å, with a dipole correction. Its k-mesh is 2×2 shifted for structures and 3×3 for energies, which are extrapolated from a Gaussian smearing of 0.2 eV. Each energy had a search for lower electronic states. rev-vdW-DF2's also tested for a magnet, and the other methods have spin only where it found one. Wavenumbers are with the slab held still, so by the reduced mass the stretch of a bond to one of its atoms is too low, by up to about half where that atom is much the lighter. Reactants and products are each at their lowest found, and apart, from runs that aren't among those timed here. Atoms count as bonded within 1.22 times the sum of their covalent radii plus 0.1 Å, and hollows of different stacking aren't told apart.", "search": "The learned potential PET-MAD began 64 scans, and refined the lowest. Another learned potential climbed from 32 copies of the lowest tops. A second search began from a low pose of Ru(Cp)* that DFT had relaxed. DFT tried 5 of the lowest paths, and a lower one may exist. Moves between sites and conformers are taken to be faster than the step. One calculator jumped between all these structures, which is the likely cause of any warning on its trajectory's energy.", "known_errors": ["Against 15 barriers of small molecules on Ru, Rh, Ir and NiAl, derived from measurements (three are those of functionals that match molecular beams, one of them RPBE), the mean absolute error was 0.41 eV (46% of the mean size) in rev-vdW-DF2, 0.50 (55%) in r²SCAN+rVV10, 0.35 (39%) in optB88-vdW and 0.16 (18%) in RPBE. On average rev-vdW-DF2 put the 7 from the gas 0.56 eV (77%) too low, the 5 splittings on the surface 0.29 eV (31%) too low and the 3 recombinations 0.28 eV (22%) too high. In rev-vdW-DF2, 29 differences between them of over 0.2 eV (0.87 on average) were 58% off, and 86% had the right sign. So rev-vdW-DF2 missed our pass mark (0.2 eV and 25%, with differences under 50% off and 85% right in sign). RPBE met it. Trends between faces are barely tested. No measured case had a halogen, a precursor or a large ligand, or was on Mo or a silicide.", "In all 26 whole reactions that were checked against tabulated enthalpies (of metal halides, carbonyls and RuO₄), all four methods put the way from the gaseous precursor to the film too far uphill, by a mean 1.6 to 1.9 eV a molecule (47% to 57% of the mean size). Their spread doesn't show this error, and how it's shared among the steps is unknown.", "A random 162 steps were searched again on PET-MAD alone, about three times as hard and from another seed. In rev-vdW-DF2 its top was over 0.1 eV lower (about 14% of a typical barrier) in 24, and that much higher in 11. Only 10 of the lower ones were converged saddles that lead to the products, and those were at most 0.5 eV lower.", "As a test of the program alone, VASP made r²SCAN+rVV10 single points on the same structures for 1099 steps of smaller fragments without spin. Its barriers differed from our DFT code's by a mean 0.004 eV (0.6% of their mean size), and by at most 0.03."], "outcome": "The top is a saddle that was converged on DFT's forces, with a negative curvature along its mode. DFT relaxations from its two sides gave the structures before and after it. Those could stop at 0.05 eV/Å, so either may be a shelf and no true minimum. It's the highest point of a path of several stages, not all of which DFT followed.", "top_above_the_reactants_eV": {"rev-vdW-DF2": 1.62, "r²SCAN+rVV10": 1.75, "optB88-vdW": 1.64, "RPBE": 1.61, "range": "0.14 eV, 8% of their mean size (0.13 eV without RPBE)"}, "reaction_energy_eV": {"rev-vdW-DF2": 0.8, "r²SCAN+rVV10": 0.9, "optB88-vdW": 0.72, "RPBE": 0.67, "range": "0.23 eV, 30% of their mean size (0.18 eV without RPBE)", "signs": "agree"}, "rates": {"about": "By transition-state theory, at kT/h over the highest in free energy of the top and the two sides, with no tunnelling, diffusion or count of equivalent paths. Where two fragments meet, a constant is per site, and is to be multiplied by both coverages. The adsorbate's atoms vibrate harmonically on a rigid slab, with imaginary modes and those under 50 cm⁻¹ raised to that, which understates the entropy of what is loosely bound.", "°C": [200, 300, 400], "forward": {"rev-vdW-DF2_zero_point_change_to_the_top_eV": -0.05, "rev-vdW-DF2_prefactor_over_the_top_at_300_°C_per_s": "7.5e+12", "log10_rate_constant_per_s": {"rev-vdW-DF2": [-3.9, -1.0, 1.1], "r²SCAN+rVV10": [-5.2, -2.0, 0.2], "optB88-vdW": [-4.2, -1.2, 0.9], "RPBE": [-3.8, -0.9, 1.2], "range": [1.4, 1.1, 1.0], "range_without_RPBE": [1.3, 1.0, 0.9]}}, "backward": {"rev-vdW-DF2_zero_point_change_to_the_top_eV": -0.18, "rev-vdW-DF2_prefactor_over_the_top_at_300_°C_per_s": "4.1e+12", "log10_rate_constant_per_s": {"rev-vdW-DF2": [5.7, 7.0, 7.9], "r²SCAN+rVV10": [5.4, 6.7, 7.6], "optB88-vdW": [4.6, 6.1, 7.1], "RPBE": [4.4, 5.9, 6.9], "range": [1.3, 1.1, 1.0], "range_without_RPBE": [1.1, 0.9, 0.8]}}}, "in_rev-vdW-DF2": {"apart": {"Ru(Cp)*": "Ru to 5 Ru; C to 1 Ru (×4)", "H*": "H to 2 Ru", "Ru*": "Ru to 5 Ru", "CpH*": "C to 1 Ru (×4)"}, "along_the_path": {"before": {"eV_against_the_top_on_the_structures_mesh": -0.69, "parting_Ru1–C2_Å": 2.15, "forming_C10–H12_Å": 3.15, "bonded": "Ru to 5 Ru; C to 2 Ru; C to 1 Ru; H to 2 Ru"}, "top": {"eV_against_the_top_on_the_structures_mesh": 0.0, "parting_Ru1–C2_Å": 2.14, "forming_C10–H12_Å": 1.38, "bonded": "Ru to 5 Ru; C to 2 Ru; C to 1 Ru"}, "after": {"eV_against_the_top_on_the_structures_mesh": -0.51, "parting_Ru1–C2_Å": 2.15, "forming_C10–H12_Å": 1.11, "bonded": "Ru to 5 Ru; C to 1 Ru (×2)"}}, "at_the_top": {"bonds_to_the_slab_Å": {"Ru1–Ru(s)": [2.56, 2.6, 2.63, 2.66, 2.74], "C6–Ru(s)": [2.2, 2.46], "C8–Ru(s)": [2.15]}, "own_bonds_Å": {"Ru1–C2": 2.14, "Ru1–C4": 2.39, "C2–C4": 1.42, "C4–C6": 1.49, "C6–C8": 1.46, "Ru1–C10": 2.35, "C2–C10": 1.48, "C8–C10": 1.51, "Ru1–H12": 1.83, "C10–H12": 1.38}, "bader_charge_e": -0.19, "bader_charges_e": {"Ru1": 0.18, "C2": -0.13, "C4": -0.07, "C6": -0.18, "C8": -0.12, "C10": -0.07}, "work_function_eV": {"clean": 4.87, "with_it": 4.22}, "d_band_centre_of_the_bonded_atoms_when_clean_eV": -1.43, "largest_move_of_a_slab_atom_Å": 0.1, "wavenumbers_cm-1": "591i 82 100 117 140 167 181 238 361 404 533 606 709 724 753 768 840 847 857 910 945 962 1000 1035 1090 1180 1215 1246 1314 1368 1446 2651 3031 3089 3091 3101", "structure_Å": "Ru1 0.00 0.00 0.66; C2 -0.10 0.85 2.62; H3 -0.91 0.44 3.22; C4 -0.13 2.06 1.88; H5 -1.01 2.68 1.74; C6 1.25 2.56 1.65; H7 1.48 3.63 1.92; C8 2.16 1.49 2.07; H9 3.14 1.67 2.49; C10 1.29 0.37 2.59; H11 1.66 -0.26 3.41; H12 1.36 -0.67 1.68; Ru(s) -0.16 1.32 -1.53; Ru(s) 0.15 -1.50 -1.50; Ru(s) -2.22 -0.31 -0.66; Ru(s) 2.07 1.49 -0.08; Ru(s) 2.34 -1.19 -0.13; Ru(s) 1.81 4.19 -0.11"}}, "notes_on_the_results": {"doubts": ["Ru(Cp)* has a ring that lies on the slab, and holds its Ru by only one carbon, so it's well on the way to splitting."]}, "run_times": ["a search for a fragment's poses with the learned potential PET-MAD (91 atoms): 684 s on 16 vCPUs (AMD EPYC).", "a search for a step's saddles with the learned potential PET-MAD, 2 runs (92 atoms): 3,490 to 3,661 s each on 16 vCPUs (AMD EPYC).", "rev-vdW-DF2 search for a saddle and its ends in our DFT code, with the learned potential PET-MAD choosing the steps, 2 runs (92 atoms): 1,253 to 7,919 s each on 16 vCPUs (AMD EPYC, Intel Xeon).", "rev-vdW-DF2 relaxation of a slab in our DFT code (80 atoms): 45 s on 16 vCPUs (AMD EPYC).", "rev-vdW-DF2 single point on a slab in our DFT code, with a search for lower electronic states, 3 runs (80 to 92 atoms): 31 to 527 s each on 16 vCPUs (AMD EPYC).", "r²SCAN+rVV10 single point on a slab in our DFT code, with a search for lower electronic states, 2 runs (80 to 92 atoms): 170 to 213 s each on 16 vCPUs (AMD EPYC).", "optB88-vdW single point on a slab in our DFT code, with a search for lower electronic states, 2 runs (80 to 92 atoms): 45 to 63 s each on 16 vCPUs (AMD EPYC).", "RPBE single point on a slab in our DFT code, with a search for lower electronic states, 2 runs (80 to 92 atoms): 39 to 111 s each on 16 vCPUs (AMD EPYC, Intel Xeon).", "searches for saddles and their ends with a learned potential, and not DFT (92 atoms): 34 s on one shared H100.", "rev-vdW-DF2 force constants of an adsorbate by finite differences in our DFT code, 2 runs (92 atoms): 945 to 1,927 s each on 16 vCPUs (AMD EPYC, Intel Xeon)."]}